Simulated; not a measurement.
{"subject": "Diffusion of S in place of Ti, with one Ti vacancy, along the (131) twin boundary of TiSi2 (C54)", "series": ["Vacancies, alone or with a guest, diffusing along the (131) twin boundary of TiSi2 (C54), in which the moving element changes", "Diffusion of S in place of Ti, with one Ti vacancy, along grain boundaries of TiSi2 (C54), in which the boundary changes"], "method": "Plane-wave PAW r²SCAN, at a cutoff of 360 eV, with no spin–orbit coupling, zero-point energy, tunnelling or entropy. The periodic cell has 144 sites and one defect, 8.3 Å from its images. Its size is fixed, as are the atoms at its second boundary, 13.7 Å away. The perfect crystal's cell has 96 sites, and meshes that are about as dense. The perfect crystal's lowest form was also relaxed in r²SCAN in a cell of 384 sites. That changes its lowest energy by -0.18 eV in r²SCAN, and the segregation energies count from there. PBEsol and RPBE take r²SCAN's change. The perfect crystal's barriers are still the smaller cell's. A learned potential proposed the defect's forms and the hops between them, some of several atoms at once, within about 4.5 Å of the boundary. An optimiser of ours then relaxed on r²SCAN's forces the forms that might be lowest, and the forms and saddles of the lowest routes, aiming at 0.03 eV/Å, on 5 k-points and with a Gaussian smearing of 0.25 eV. Those runs had no spin. It passed by those of the host's hops that the potential, corrected by the case's DFT results, put about 0.3 eV or more under their route's top. For some lesser hop it found only a path that stays under the route's top, and no saddle. Hops in which atoms pass from site to site in a ring round the cell, or that take an antisite about half its width from the rest of the defect, were left out. Each relaxed hop was traced from end to end, in steps that move no atom by more than about 1 Å, so a short one may have no points but its ends and its top. No frequencies were calculated. Each energy is a single point on 27 k-points, with a search for lower electronic states, extrapolated from a smearing of 0.15 eV. There the program solves a few k-points and interpolates to the rest, and the search's trials take a coarser mesh. The other methods are such single points on r²SCAN's deciding structures, on 27 k-points, scaled to their own volume of TiSi2: PBEsol (330 eV, lengths × 0.996) and RPBE (330 eV, lengths × 1.0114). Lengths, charges and moments are r²SCAN's. A route is a chain of hops that carries S on without end, at least partly along the named direction, and its migration barrier is its highest point over that defect's lowest form. A guest and its vacancy or extra atom travel together, within about half the cell's width, so routes on which they part are left out. Of the host's atoms only Ti was sent from site to site, so forms and routes with antisites weren't sought, though any that turned up count. They could raise or lower the barrier. Each migration barrier counts from the lowest state in its own cell, so where the boundary binds the mover it can have a higher one than the crystal and still carry more.", "known_errors": "In random cases without a gap, a second search, twice as hard and on another potential, changed the easiest direction's value by 0.03 eV on average (2% of the mean value), and by over 0.1 eV in 4 of 32, and the other direction's by 0.02 eV on average (1% of the mean value), and by over 0.1 eV in 3 of 32. In tests, mostly of metals' grain boundaries, a new search in a cell of about twice the area changed the easiest direction's value by 0.15 eV on average (8% of the mean value), and by over 0.1 eV in 7 of 12, and the other direction's by 0.13 eV on average (6% of the mean value), and by over 0.1 eV in 3 of 11. One ordered boundary or interface at 0 K isn't a real one, which is more disordered and has many routes. ", "lab_check": "Too few measurements could be compared to pass or fail our migration barriers in conducting compounds. The mean error of r²SCAN was 1.56 eV for 3 loosely measured activation energies of guests in films of TiN (205% of their size, with all of ours too high). Such measurements disagree widely, and a film may have open gaps between its grains.", "clean_boundary": {"method": "r²SCAN", "crystal": "C54", "disorientation_deg": 66.71, "energy_J_m2": 0.543, "excess_volume_A": -0.03, "work_of_separation_J_m2": 3.09, "roomiest_hole_radius_A": 1.89, "roomiest_hole_radius_in_the_bulk_A": 1.74, "repeat_in_coincidence_cells": 1, "found_by": "A search of 1,175 trials on interatomic potentials, ranked by the learned PET-MAD, varied the grains' slide, the boundary's number of atoms and its repeat, at the crystal's composition. r²SCAN relaxed the lowest candidates, and this is the lowest of those that ended soundly, or the simplest that ties with it."}, "doubts": ["At the boundary a lone Ti vacancy's lowest route passes through antisites in r²SCAN. Those weren't sought systematically beside the guest, so the guest's barrier may be too high, and its values don't compare with that vacancy's.", "Some of these results are doubtful; see the notes after them."], "in_the_perfect_crystal": [{"defect": "S in place of Ti, with one Ti vacancy", "searched": {"PET-MAD": {"starts": 32, "forms": 52, "paths": 228}, "r²SCAN": {"forms": 8, "paths": 4, "further_tops_looked_at": 2}}, "forms": [{"form": "A", "S": {"neighbours_A": {"Ti": [2.36, 2.59, 2.72], "Si": [2.45, 2.71, 2.84, 2.88, 3.0]}, "next_atom_beyond_those_A": 3.09, "Voronoi_volume_A3": 16.1, "from_the_nearest_Ti_site_A": 2.38, "Bader_charge_e": -1.1}, "antisites": ["S on Si, 2.7 Å from the empty site", "Si on Ti, 3.2 Å from the empty site"], "element_of_the_empty_site": "Ti", "emptiest_Ti_site_before_it_was_emptied": {"neighbours_A": {"Si": [2.55, 2.55, 2.55, 2.55, 2.74, 2.74, 2.74, 2.74, 2.78, 2.78], "Ti": [3.19, 3.19, 3.19, 3.19]}, "next_atom_beyond_those_A": 4.18, "Voronoi_volume_A3": 14.0}, "nearest_atom_to_that_site_now_A": 2.39, "S_to_that_A": 2.79, "host_atoms_well_off_their_sites": 1, "over_the_lowest_form_eV": {"r²SCAN": 0.0}}, {"form": "B", "S": {"neighbours_A": {"Ti": [2.45, 2.67, 2.7], "Si": [2.57, 2.58, 2.73, 2.9, 2.9, 3.01]}, "next_atom_beyond_those_A": 3.16, "Voronoi_volume_A3": 15.8, "from_the_nearest_Ti_site_A": 2.51, "Bader_charge_e": -1.06}, "antisites": ["S on Si, 2.7 Å from the empty site", "Si on Ti, 4.6 Å from the empty site"], "element_of_the_empty_site": "Ti", "emptiest_Ti_site_before_it_was_emptied": {"neighbours_A": {"Si": [2.55, 2.55, 2.55, 2.55, 2.74, 2.74, 2.74, 2.74, 2.78, 2.78], "Ti": [3.19, 3.19, 3.19, 3.19]}, "next_atom_beyond_those_A": 4.18, "Voronoi_volume_A3": 14.0}, "nearest_atom_to_that_site_now_A": 2.27, "S_to_that_A": 2.7, "host_atoms_well_off_their_sites": 1, "over_the_lowest_form_eV": {"r²SCAN": 0.2}}, {"form": "C", "S": {"neighbours_A": {"Si": [2.35, 2.74, 2.76, 2.95, 2.99, 3.07, 3.11], "Ti": [2.62, 2.71, 2.75]}, "next_atom_beyond_those_A": 3.18, "Voronoi_volume_A3": 17.1, "from_the_nearest_Ti_site_A": 2.27, "Bader_charge_e": -1.09}, "antisites": ["S on Si, 2.5 Å from the empty site", "Si on Ti, 4.9 Å from the empty site"], "element_of_the_empty_site": "Ti", "emptiest_Ti_site_before_it_was_emptied": {"neighbours_A": {"Si": [2.55, 2.55, 2.55, 2.55, 2.74, 2.74, 2.74, 2.74, 2.78, 2.78], "Ti": [3.19, 3.19, 3.19, 3.19]}, "next_atom_beyond_those_A": 4.18, "Voronoi_volume_A3": 14.0}, "nearest_atom_to_that_site_now_A": 0.56, "S_to_that_A": 2.83, "host_atoms_well_off_their_sites": 1, "over_the_lowest_form_eV": {"r²SCAN": 0.56}}, {"form": "D", "S": {"neighbours_A": {"Si": [2.39, 2.73, 2.82, 2.95], "Ti": [2.41, 2.62, 2.63]}, "next_atom_beyond_those_A": 3.05, "Voronoi_volume_A3": 17.0, "from_the_nearest_Ti_site_A": 2.42, "Bader_charge_e": -1.12}, "antisites": ["S on Si, 2.5 Å from the empty site", "Si on Ti, 2.5 Å from the empty site", "Si on Ti, 2.7 Å from the empty site"], "element_of_the_empty_site": "Si", "emptiest_Ti_site_before_it_was_emptied": {"neighbours_A": {"Si": [2.55, 2.55, 2.55, 2.55, 2.74, 2.74, 2.74, 2.74, 2.78, 2.78], "Ti": [3.19, 3.19, 3.19, 3.19]}, "next_atom_beyond_those_A": 4.18, "Voronoi_volume_A3": 14.0}, "nearest_atom_to_that_site_now_A": 0.62, "S_to_that_A": 2.87, "host_atoms_well_off_their_sites": 2, "over_the_lowest_form_eV": {"r²SCAN": 1.47}}], "main_hops": [{"hop": 1, "between_forms": ["D", "B"], "atoms_that_move_A": [["S", 2.78], ["Si", 2.66]], "S_at_the_top": {"neighbours_A": {"Si": [2.25, 2.41, 2.6, 2.81], "Ti": [2.35]}, "next_atom_beyond_those_A": 2.93, "Voronoi_volume_A3": 16.0, "Bader_charge_e": -1.22}, "top_over_its_two_ends_eV": {"r²SCAN": [0.69, 1.96]}, "top_over_the_lowest_form_eV": {"r²SCAN": 2.16}}, {"hop": 2, "between_forms": ["C", "B"], "atoms_that_move_A": [["Ti", 3.15]], "Ti_at_the_top": {"neighbours_A": {"S": [2.4], "Si": [2.49, 2.58, 2.58, 2.63, 2.82, 2.99]}, "next_atom_beyond_those_A": 3.58, "Voronoi_volume_A3": 17.9, "Bader_charge_e": 1.3}, "top_over_its_two_ends_eV": {"r²SCAN": [2.18, 2.54]}, "top_over_the_lowest_form_eV": {"r²SCAN": 2.73}}], "lowest_route_in_any_direction": {"hops_in_a_repeat": 12, "repeat_A": 4.88, "highest_hop": 2, "migration_barrier_eV": {"r²SCAN": 2.73, "PBEsol": 2.91, "RPBE": 2.61}}}], "at_the_boundary": [{"defect": "S in place of Ti, with one Ti vacancy", "searched": {"PET-MAD": {"starts": 128, "forms": 264, "paths": 2035}, "r²SCAN": {"forms": 101, "paths": 48, "further_tops_looked_at": 59}}, "forms": [{"form": "A", "S": {"height_A": 1.13, "neighbours_A": {"Ti": [2.44, 2.51, 2.52, 2.52], "Si": [2.5, 2.56]}, "next_atom_beyond_those_A": 3.05, "Voronoi_volume_A3": 15.7, "from_the_nearest_Ti_site_A": 2.56, "Bader_charge_e": -1.24}, "antisites": ["S on Si, 2.7 Å from the empty site", "Si on Ti, 4.9 Å from the empty site"], "element_of_the_empty_site": "Ti", "emptiest_Ti_site_before_it_was_emptied": {"height_A": 0.96, "neighbours_A": {"Si": [2.52, 2.57, 2.57, 2.59, 2.59, 2.65, 2.71, 2.74, 2.77]}, "next_atom_beyond_those_A": 3.11, "Voronoi_volume_A3": 14.2}, "nearest_atom_to_that_site_now_A": 0.59, "S_to_that_A": 4.55, "host_atoms_well_off_their_sites": 1, "over_the_lowest_form_eV": {"r²SCAN": 0.0}}, {"form": "B", "S": {"height_A": 1.11, "neighbours_A": {"Ti": [2.46, 2.47, 2.48, 2.49], "Si": [2.46]}, "next_atom_beyond_those_A": 2.82, "Voronoi_volume_A3": 14.5, "from_the_nearest_Ti_site_A": 2.54, "Bader_charge_e": -1.22}, "antisites": ["S on Si, 4.5 Å from the empty site", "Si on Ti, 4.9 Å from the empty site"], "atoms_between_sites": ["Si"], "element_of_the_empty_site": "Ti", "emptiest_Ti_site_before_it_was_emptied": {"height_A": 0.96, "neighbours_A": {"Si": [2.52, 2.57, 2.57, 2.59, 2.59, 2.65, 2.71, 2.74, 2.77]}, "next_atom_beyond_those_A": 3.11, "Voronoi_volume_A3": 14.2}, "nearest_atom_to_that_site_now_A": 2.14, "S_to_that_A": 4.69, "host_atoms_well_off_their_sites": 1, "over_the_lowest_form_eV": {"r²SCAN": 0.01}}, {"form": "C", "S": {"height_A": 1.1, "neighbours_A": {"Ti": [2.41, 2.44, 2.51, 2.53], "Si": [2.47]}, "next_atom_beyond_those_A": 2.84, "Voronoi_volume_A3": 14.5, "from_the_nearest_Ti_site_A": 2.53, "Bader_charge_e": -1.2}, "antisites": ["S on Si, 5.5 Å from the empty site", "Si on Ti, 4.8 Å from the empty site"], "atoms_between_sites": ["Si"], "element_of_the_empty_site": "Ti", "emptiest_Ti_site_before_it_was_emptied": {"height_A": 0.96, "neighbours_A": {"Si": [2.52, 2.57, 2.57, 2.59, 2.59, 2.65, 2.71, 2.74, 2.77]}, "next_atom_beyond_those_A": 3.11, "Voronoi_volume_A3": 14.2}, "nearest_atom_to_that_site_now_A": 0.47, "S_to_that_A": 3.0, "host_atoms_well_off_their_sites": 1, "over_the_lowest_form_eV": {"r²SCAN": 0.58}}, {"form": "D", "S": {"height_A": 1.13, "neighbours_A": {"Si": [2.16, 2.22]}, "next_atom_beyond_those_A": 2.57, "Voronoi_volume_A3": 15.6, "from_the_nearest_Ti_site_A": 1.13, "Bader_charge_e": -1.43}, "emptiest_Ti_site_before_it_was_emptied": {"height_A": 0.96, "neighbours_A": {"Si": [2.52, 2.57, 2.57, 2.59, 2.59, 2.65, 2.71, 2.74, 2.77]}, "next_atom_beyond_those_A": 3.11, "Voronoi_volume_A3": 14.2}, "nearest_atom_to_that_site_now_A": 1.94, "S_to_that_A": 3.94, "over_the_lowest_form_eV": {"r²SCAN": 0.68}}, {"form": "E", "S": {"height_A": 0.71, "neighbours_A": {"Si": [2.25, 2.33, 2.43], "Ti": [2.49]}, "next_atom_beyond_those_A": 2.93, "Voronoi_volume_A3": 17.5, "from_the_nearest_Ti_site_A": 1.46, "Bader_charge_e": -1.32}, "emptiest_Ti_site_before_it_was_emptied": {"height_A": 0.41, "neighbours_A": {"Si": [2.55, 2.56, 2.6, 2.62, 2.62, 2.66, 2.67, 2.7, 2.74, 2.78], "Ti": [3.14, 3.16, 3.25, 3.25]}, "next_atom_beyond_those_A": 4.14, "Voronoi_volume_A3": 14.0}, "nearest_atom_to_that_site_now_A": 1.8, "S_to_that_A": 1.8, "over_the_lowest_form_eV": {"r²SCAN": 1.03}}, {"form": "F", "S": {"height_A": 1.16, "neighbours_A": {"Si": [2.15, 2.19]}, "next_atom_beyond_those_A": 2.58, "Voronoi_volume_A3": 15.3, "from_the_nearest_Ti_site_A": 1.15, "Bader_charge_e": -1.46}, "emptiest_Ti_site_before_it_was_emptied": {"height_A": 1.34, "neighbours_A": {"Si": [2.5, 2.54, 2.55, 2.56, 2.6, 2.63, 2.69, 2.72, 2.78], "Ti": [3.11, 3.13, 3.16, 3.18, 3.25]}, "next_atom_beyond_those_A": 4.08, "Voronoi_volume_A3": 14.0}, "nearest_atom_to_that_site_now_A": 1.92, "S_to_that_A": 3.99, "over_the_lowest_form_eV": {"r²SCAN": 1.17}}, {"form": "G", "S": {"height_A": 0.71, "neighbours_A": {"Ti": [2.39, 2.43], "Si": [2.4, 2.51, 2.54, 2.67, 2.68, 2.87]}, "next_atom_beyond_those_A": 3.03, "Voronoi_volume_A3": 14.2, "from_the_nearest_Ti_site_A": 1.0, "Bader_charge_e": -1.14}, "emptiest_Ti_site_before_it_was_emptied": {"height_A": 1.34, "neighbours_A": {"Si": [2.5, 2.54, 2.55, 2.56, 2.6, 2.63, 2.69, 2.72, 2.78], "Ti": [3.11, 3.13, 3.16, 3.18, 3.25]}, "next_atom_beyond_those_A": 4.08, "Voronoi_volume_A3": 14.0}, "nearest_atom_to_that_site_now_A": 2.35, "S_to_that_A": 4.45, "over_the_lowest_form_eV": {"r²SCAN": 1.47}}], "main_hops": [{"hop": 1, "between_forms": ["G", "D"], "atoms_that_move_A": [["Ti", 3.0], ["S", 1.17]], "S_at_the_top": {"height_A": 0.85, "neighbours_A": {"Si": [2.22, 2.61, 2.66, 2.79], "Ti": [2.41, 2.44]}, "next_atom_beyond_those_A": 2.95, "Voronoi_volume_A3": 15.6, "Bader_charge_e": -1.27}, "top_over_its_two_ends_eV": {"r²SCAN": [1.53, 2.32]}, "top_over_the_lowest_form_eV": {"r²SCAN": 3.01}}, {"hop": 2, "between_forms": ["one that isn't listed", "one that isn't listed"], "atoms_that_move_A": [["Ti", 3.13]], "Ti_at_the_top": {"height_A": 0.09, "neighbours_A": {"S": [2.34], "Si": [2.43, 2.55, 2.55, 2.56]}, "next_atom_beyond_those_A": 3.23, "Voronoi_volume_A3": 18.3, "Bader_charge_e": 1.33}, "top_over_the_lowest_form_eV": {"r²SCAN": 3.69}}, {"hop": 3, "between_forms": ["G", "E"], "atoms_that_move_A": [["Ti", 3.41]], "Ti_at_the_top": {"height_A": 0.29, "neighbours_A": {"Si": [2.38, 2.45, 2.47], "S": [2.39]}, "next_atom_beyond_those_A": 2.77, "Voronoi_volume_A3": 17.3, "Bader_charge_e": 1.29}, "top_over_its_two_ends_eV": {"r²SCAN": [2.25, 2.69]}, "top_over_the_lowest_form_eV": {"r²SCAN": 3.73}}, {"hop": 4, "between_forms": ["F", "C"], "atoms_that_move_A": [["S", 3.11], ["Si", 3.07]], "S_at_the_top": {"height_A": 0.64, "neighbours_A": {"Si": [2.12], "Ti": [2.27, 2.29]}, "next_atom_beyond_those_A": 2.71, "Voronoi_volume_A3": 16.5, "Bader_charge_e": -1.25}, "top_over_its_two_ends_eV": {"r²SCAN": [2.79, 3.38]}, "top_over_the_lowest_form_eV": {"r²SCAN": 3.96}}], "lowest_route_along_[10-1]": {"highest_hop": 3, "migration_barrier_eV": {"r²SCAN": 3.73, "PBEsol": 3.95, "RPBE": 3.48}}, "lowest_route_along_the_normal_to_[10-1]": {"hops_in_a_repeat": 28, "repeat_A": {"[10-1]": 6.26, "normal to [10-1]": 7.48}, "highest_hop": 4, "migration_barrier_eV": {"r²SCAN": 3.96, "PBEsol": 4.38, "RPBE": 3.78}}}], "result": {"in the perfect crystal": {"migration_barrier_eV": {"r²SCAN": 2.73, "PBEsol": 2.91, "RPBE": 2.61}}, "along [10-1]": {"migration_barrier_eV": {"r²SCAN": 3.73, "PBEsol": 3.95, "RPBE": 3.48}}, "along the normal to [10-1]": {"migration_barrier_eV": {"r²SCAN": 3.96, "PBEsol": 4.38, "RPBE": 3.78}}, "segregation_energy_eV_negative_if_bound": {"r²SCAN": -1.92, "PBEsol": -1.81, "RPBE": -1.75}, "easiest_top_over_the_lowest_state_in_the_perfect_crystal_eV": {"r²SCAN": 1.81, "PBEsol": 2.14, "RPBE": 1.73}, "easiest_direction_less_the_perfect_crystal_eV": {"r²SCAN": 0.99, "PBEsol": 1.04, "RPBE": 0.87}, "agreement": "The methods agree on the sign. In r²SCAN, PBEsol and RPBE the migration barrier is higher along the boundary. They span 0.17 eV, or 16% of the largest.", "with_the_segregation_energy_counted": {"about": "That difference plus the segregation energy is the change in the activation energy of the flux that this defect carries, while it's dilute and in equilibrium with the perfect crystal. A strongly bound one soon fills its sites, and then gains less. Another defect may carry more.", "easiest_direction_less_the_perfect_crystal_eV": {"r²SCAN": -0.93, "PBEsol": -0.77, "RPBE": -0.88}, "agreement": "The methods agree on the sign. In r²SCAN, PBEsol and RPBE that flux has a lower activation energy along the boundary. They span 0.16 eV, or 17% of the largest."}, "log10_rates": {"about": "The common logarithm of (kT/h) exp(−E/kT), per second, with that migration barrier as E. The prefactor is assumed, and entropies and correlation are left out, so it may be off by a few powers of ten. It's for a defect that is already there.", "at_100_C": {"easiest direction": {"r²SCAN": -37.5, "PBEsol": -40.5, "RPBE": -34.1, "spread": 6.4}, "perfect crystal": {"r²SCAN": -24.0, "PBEsol": -26.4, "RPBE": -22.4, "spread": 4.0}}, "at_400_C": {"easiest direction": {"r²SCAN": -14.8, "PBEsol": -16.4, "RPBE": -12.9, "spread": 3.5}, "perfect crystal": {"r²SCAN": -7.3, "PBEsol": -8.6, "RPBE": -6.4, "spread": 2.2}}}}, "structures": {"of": "S in place of Ti, with one Ti vacancy, at the boundary, relaxed in r²SCAN", "cell_A": [[6.2638, 7.4844, 0.0], [-3.5063, 7.4844, 0.0], [0.0, 0.0, 27.4326]], "boundary_at_z_A": 13.72, "symbols": "Si Si Si Si Si Si Si Si Si Si Si Si Si Si Si Si Ti Ti Ti Ti Ti Ti Ti Ti Si Si Si Si Si Si Si Si Si Si Si Si Si Si Si Si Si Si Si Si Si Si Si Si Si Si Si Si Si Si Si Si Si Si Si Si Si Si Si Si Si Si Si Si Si Si Si Si Si Si Si Si Si Si Si Si Si Si Si Si Si Si Si Si Si Si Si Si Si Si Si Si Si Si Si Si Si Si Si Si Ti Ti Ti Ti Ti Ti Ti Ti Ti Ti Ti Ti Ti Ti Ti Ti Ti Ti Ti Ti Ti Ti Ti Ti Ti Ti Ti Ti Ti Ti Ti Ti Ti Ti Ti Ti Ti Ti S", "lowest_form_A": [[5.22, 5.35, 0.4], [2.6, 0.58, 0.45], [0.2, 0.77, 0.92], [3.83, 3.39, 1.12], [1.33, 4.38, 25.55], [2.51, 1.89, 25.68], [2.54, 6.44, 25.9], [4.92, 1.69, 26.01], [6.6, 12.84, 0.4], [3.98, 8.06, 0.45], [1.58, 8.26, 0.92], [5.21, 10.88, 1.12], [2.71, 11.86, 25.55], [3.89, 9.37, 25.68], [3.92, 13.92, 25.9], [6.3, 9.17, 26.01], [1.4, 2.96, 0.41], [2.74, 5.87, 0.96], [4.99, 6.91, 25.63], [3.79, 4.06, 26.09], [2.78, 10.45, 0.41], [4.12, 13.36, 0.96], [6.37, 14.4, 25.63], [5.17, 11.55, 26.09], [2.57, 1.95, 2.67], [1.43, 4.5, 2.73], [3.87, 4.83, 3.24], [2.67, 7.36, 3.3], [1.39, 5.99, 4.97], [3.74, 1.03, 5.02], [1.29, 1.36, 5.52], [5.01, 3.89, 5.58], [3.72, 2.49, 7.23], [2.55, 5.03, 7.3], [4.99, 5.37, 7.82], [2.45, 0.42, 7.88], [2.54, 6.5, 9.52], [4.87, 1.54, 9.58], [2.41, 1.88, 10.08], [1.26, 4.4, 10.12], [4.81, 3.07, 11.85], [3.69, 5.57, 11.94], [3.58, 1.02, 12.37], [1.27, 5.79, 12.24], [0.64, 1.72, 14.19], [3.73, 7.03, 14.12], [6.13, 6.73, 14.68], [1.21, 7.2, 14.31], [3.76, 5.66, 16.38], [4.89, 2.96, 16.37], [2.47, 2.63, 16.87], [3.66, 0.18, 16.98], [4.89, 1.52, 18.65], [2.51, 6.47, 18.71], [4.97, 6.13, 19.22], [1.28, 3.6, 19.25], [2.54, 4.99, 20.92], [3.7, 2.46, 21.0], [1.26, 2.11, 21.5], [3.8, 7.07, 21.57], [3.68, 0.98, 23.24], [1.37, 5.95, 23.27], [3.81, 5.59, 23.77], [4.96, 3.07, 23.84], [3.94, 9.43, 2.67], [2.81, 11.99, 2.73], [5.25, 12.31, 3.24], [4.05, 14.85, 3.3], [2.77, 13.47, 4.97], [5.12, 8.52, 5.02], [2.67, 8.85, 5.52], [6.39, 11.38, 5.58], [5.1, 9.98, 7.23], [3.92, 12.51, 7.3], [6.36, 12.86, 7.82], [3.83, 7.9, 7.88], [3.92, 13.97, 9.52], [6.24, 9.03, 9.6], [3.8, 9.36, 10.1], [2.64, 11.88, 10.15], [6.21, 10.57, 11.81], [5.06, 13.06, 12.01], [5.0, 8.52, 12.43], [2.66, 13.27, 12.28], [4.43, 9.45, 14.74], [5.05, 14.62, 14.16], [8.3, 17.06, 14.11], [3.81, 11.88, 14.78], [5.15, 13.08, 16.38], [6.25, 10.39, 16.44], [3.77, 10.22, 17.01], [5.04, 7.58, 17.13], [6.28, 9.03, 18.68], [3.91, 13.95, 18.75], [6.36, 13.63, 19.18], [2.64, 11.09, 19.29], [3.91, 12.48, 20.94], [5.08, 9.94, 21.02], [2.64, 9.59, 21.51], [5.18, 14.56, 21.57], [5.06, 8.47, 23.24], [2.75, 13.43, 23.28], [5.2, 13.07, 23.77], [6.34, 10.56, 23.83], [5.12, 6.97, 2.63], [5.01, 2.37, 3.24], [2.57, 3.51, 4.99], [3.83, 6.38, 5.55], [0.01, 0.02, 7.28], [1.27, 2.89, 7.85], [3.7, 4.01, 9.55], [4.98, 6.88, 10.17], [1.17, 0.54, 11.86], [2.36, 3.41, 12.51], [4.8, 4.6, 14.14], [1.18, 0.49, 16.44], [1.31, 5.11, 16.86], [3.71, 3.98, 18.64], [2.46, 1.11, 19.24], [6.24, 7.46, 20.99], [4.98, 4.59, 21.54], [2.52, 3.46, 23.23], [1.24, 0.6, 23.86], [6.5, 14.46, 2.62], [6.39, 9.86, 3.24], [3.94, 11.0, 4.99], [5.21, 13.86, 5.55], [1.39, 7.5, 7.27], [2.65, 10.38, 7.86], [5.08, 11.5, 9.55], [6.36, 14.37, 10.18], [2.54, 8.01, 11.87], [3.75, 10.85, 12.48], [6.33, 12.06, 14.15], [2.62, 8.04, 16.32], [2.67, 12.62, 16.96], [5.1, 11.47, 18.7], [3.83, 8.61, 19.24], [7.62, 14.94, 20.97], [6.36, 12.08, 21.53], [3.9, 10.94, 23.24], [2.62, 8.09, 23.86], [2.44, 4.1, 14.84]], "top_of_the_easiest_route_A": [[5.22, 5.35, 0.4], [2.6, 0.58, 0.45], [0.2, 0.77, 0.92], [3.83, 3.39, 1.12], [1.33, 4.38, 25.55], [2.51, 1.89, 25.68], [2.54, 6.44, 25.9], [4.92, 1.69, 26.01], [6.6, 12.84, 0.4], [3.98, 8.06, 0.45], [1.58, 8.26, 0.92], [5.21, 10.88, 1.12], [2.71, 11.86, 25.55], [3.89, 9.37, 25.68], [3.92, 13.92, 25.9], [6.3, 9.17, 26.01], [1.4, 2.96, 0.41], [2.74, 5.87, 0.96], [4.99, 6.91, 25.63], [3.79, 4.06, 26.09], [2.78, 10.45, 0.41], [4.12, 13.36, 0.96], [6.37, 14.4, 25.63], [5.17, 11.55, 26.09], [2.6, 1.95, 2.66], [1.46, 4.51, 2.72], [3.91, 4.84, 3.2], [2.7, 7.38, 3.27], [1.46, 6.01, 4.93], [3.82, 1.05, 4.97], [1.37, 1.4, 5.46], [5.08, 3.93, 5.52], [3.83, 2.53, 7.15], [2.66, 5.08, 7.24], [5.12, 5.43, 7.74], [2.56, 0.46, 7.78], [2.68, 6.56, 9.47], [5.01, 1.55, 9.46], [2.57, 1.97, 9.98], [1.41, 4.47, 10.08], [4.92, 2.95, 11.42], [3.87, 5.56, 11.79], [3.76, 0.95, 12.29], [1.4, 5.86, 12.24], [0.79, 1.94, 13.91], [3.62, 6.82, 14.02], [5.95, 6.41, 14.74], [2.4, 4.94, 14.69], [3.65, 5.53, 16.67], [4.73, 2.78, 16.67], [2.24, 2.57, 17.13], [3.48, 0.19, 17.15], [4.79, 1.46, 18.83], [2.44, 6.41, 18.82], [4.89, 6.08, 19.27], [1.17, 3.54, 19.34], [2.47, 4.96, 20.98], [3.63, 2.43, 21.07], [1.19, 2.1, 21.56], [3.74, 7.05, 21.62], [3.64, 0.96, 23.28], [1.33, 5.92, 23.31], [3.79, 5.58, 23.79], [4.93, 3.06, 23.85], [3.98, 9.44, 2.66], [2.84, 11.99, 2.72], [5.28, 12.33, 3.2], [4.08, 14.86, 3.26], [2.84, 13.5, 4.93], [5.19, 8.54, 4.98], [2.75, 8.88, 5.46], [6.46, 11.41, 5.52], [5.21, 10.02, 7.16], [4.04, 12.56, 7.25], [6.49, 12.91, 7.74], [3.94, 7.95, 7.82], [4.05, 14.04, 9.44], [6.38, 9.1, 9.48], [3.96, 9.44, 9.98], [2.78, 12.0, 10.1], [6.29, 10.75, 11.71], [5.14, 12.99, 11.9], [5.24, 8.69, 12.25], [2.8, 13.58, 12.24], [2.07, 8.81, 14.2], [4.8, 14.62, 14.02], [7.02, 14.35, 14.91], [4.01, 11.54, 15.15], [5.05, 13.12, 16.49], [6.19, 10.43, 16.34], [3.68, 10.06, 17.03], [4.9, 7.58, 17.04], [6.18, 8.97, 18.68], [3.82, 13.91, 18.76], [6.27, 13.58, 19.27], [2.57, 11.05, 19.34], [3.85, 12.46, 20.96], [5.01, 9.92, 21.04], [2.58, 9.56, 21.56], [5.11, 14.53, 21.63], [5.02, 8.46, 23.26], [2.71, 13.42, 23.29], [5.16, 13.06, 23.8], [6.3, 10.55, 23.86], [5.15, 6.98, 2.61], [5.05, 2.39, 3.2], [2.64, 3.54, 4.96], [3.9, 6.42, 5.49], [0.12, 0.06, 7.2], [1.39, 2.95, 7.77], [3.85, 4.08, 9.43], [5.12, 6.98, 10.08], [1.39, 0.62, 11.68], [2.56, 3.43, 12.4], [5.89, 3.97, 13.43], [1.02, 0.46, 16.34], [1.19, 5.09, 17.0], [3.62, 3.92, 18.73], [2.34, 1.06, 19.35], [6.18, 7.44, 21.0], [4.92, 4.57, 21.58], [2.48, 3.45, 23.27], [1.2, 0.59, 23.89], [6.53, 14.46, 2.62], [6.43, 9.87, 3.2], [4.01, 11.02, 4.96], [5.28, 13.9, 5.49], [1.49, 7.54, 7.2], [2.76, 10.42, 7.76], [5.23, 11.58, 9.44], [6.48, 14.4, 10.1], [2.74, 8.13, 11.84], [6.25, 12.04, 14.1], [4.61, 9.05, 14.72], [2.45, 7.92, 16.53], [2.58, 12.54, 17.03], [5.01, 11.43, 18.73], [3.75, 8.57, 19.3], [7.55, 14.91, 21.04], [6.29, 12.06, 21.58], [3.86, 10.93, 23.26], [2.59, 8.07, 23.88], [3.95, 3.02, 14.45]]}, "notes_on_the_results": {"doubts": ["For S in place of Ti, with one Ti vacancy, at the boundary: in this narrow cell it can travel through its periodic image, by a closed row of displaced atoms or by leaving a part of itself behind, which is no lone defect's route. Such forms, and the hops whose proposed paths do so, were set aside. ", "For S in place of Ti, with one Ti vacancy, at the boundary: its lowest form has an atom on another element's site, and might come apart. Such forms weren't sought systematically, so other cells may have one that was missed. In r²SCAN, at the relaxations' settings, it lies 0.38 eV under the lowest relaxed form with none, from which its barriers would be that much lower. The relaxed hops of its routes don't pass that form, so its barriers assume equilibrium between the forms, and leaving it may take more.", "For S in place of Ti, with one Ti vacancy, at the boundary: its route along [10-1] passes a form with an atom on another element's site, and such routes weren't sought systematically.", "For S in place of Ti, with one Ti vacancy, at the boundary: its route along the normal to [10-1] passes a form with an atom on another element's site, and such routes weren't sought systematically.", "For S in place of Ti, with one Ti vacancy, in the perfect crystal: its lowest form has an atom on another element's site, and might come apart. Such forms weren't sought systematically, so other cells may have one that was missed. In r²SCAN, at the relaxations' settings, it lies 0.23 eV under the lowest relaxed form with none, from which its barriers would be that much lower. The relaxed hops of its routes don't pass that form, so its barriers assume equilibrium between the forms, and leaving it may take more.", "For S in place of Ti, with one Ti vacancy, in the perfect crystal: its route in any direction passes a form with an atom on another element's site, and such routes weren't sought systematically."]}, "run_times": ["search for forms and paths on the learned potential PET-MAD, 2 runs (143 atoms): 4,649 to 5,242 s each on 16 vCPUs (AMD EPYC, Intel Xeon).", "r²SCAN relaxations of forms, paths and saddles in the DFT code, 200 runs (95 to 143 atoms): 118 to 8,951 s each on 8 vCPUs (AMD EPYC, AMD EPYC 9755, Intel Xeon, Intel Xeon 6975P-C).", "search for forms and paths on the learned potential PET-MAD, 42 runs (95 to 143 atoms): 3 to 3,917 s each on 8 vCPUs (AMD EPYC, Intel Xeon).", "r²SCAN single point, with a search for lower electronic states, in the DFT code, 13 runs (143 to 384 atoms): 29 to 75 s each on one H100.", "PBEsol stresses of the perfect crystal, for its lattice, in the DFT code (6 atoms): 76 s on 16 vCPUs (AMD EPYC).", "PBEsol single point, with a search for lower electronic states, in the DFT code, 5 runs (143 atoms): 18 to 22 s each on one H100.", "RPBE stresses of the perfect crystal, for its lattice, in the DFT code (6 atoms): 59 s on 16 vCPUs (AMD EPYC).", "RPBE single point, with a search for lower electronic states, in the DFT code, 5 runs (143 atoms): 18 to 22 s each on one H100.", "r²SCAN single point, with a search for lower electronic states, in the DFT code (144 atoms): 28 s on one H200.", "PBEsol single point, with a search for lower electronic states, in the DFT code (144 atoms): 19 s on one H200.", "RPBE single point, with a search for lower electronic states, in the DFT code (144 atoms): 22 s on one H200.", "r²SCAN single point, with a search for lower electronic states, in the DFT code, 8 runs (95 to 96 atoms): 245 to 631 s each on 8 vCPUs (AMD EPYC, Intel Xeon).", "PBEsol single point, with a search for lower electronic states, in the DFT code, 3 runs (95 to 96 atoms): 115 to 948 s each on 8 vCPUs (AMD EPYC, Intel Xeon).", "RPBE single point, with a search for lower electronic states, in the DFT code, 3 runs (95 to 96 atoms): 99 to 158 s each on 8 vCPUs (AMD EPYC).", "r²SCAN relaxation (95 atoms): 144 s on 8 vCPUs (Intel Xeon).", "r²SCAN relaxation (383 atoms): 284 s on 16 vCPUs (AMD EPYC)."]}